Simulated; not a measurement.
{"formula": "CsGdHgSe3", "space_group": "Cmcm", "property": "refractive index and optical absorption", "method": {"name": "r²SCAN+rVV10 by independent particles, moved to HSE06's gap, without excitons, local fields, phonons or spin–orbit coupling", "program": "dft", "known_error": "We have no test on magnets, and in our tests on 54 other crystals with direct gaps over 1.2 eV, it missed the refractive index measured below the gap by 3% on average."}, "notes": ["Spin–orbit coupling, which is left out, narrows the band gap by an estimated 0.10 eV, and may move the onsets by as much.", "The onsets share the error of HSE06's gap. In our tests on 150 semiconductors to which it gave 1 to 4 eV, HSE06 missed the measured gap by 0.3 eV on average, and was up to about 1 eV too narrow in ionic ones.", "The remaining notes are on the crystal's structure and ground state.", "The gap in r²SCAN+rVV10 is typically 20 to 30% too narrow, by our tests.", "r²SCAN+rVV10 can choose the wrong magnetic order, or give one to a crystal that really has none."], "values": {"refractive_index_at_long_wavelengths": 2.44, "electronic_permittivity": 5.96, "refractive_index_at_589_nm": 2.66, "refractive_index_at_589_nm_by_polarisation": {"along a": 2.68, "along b": 2.5, "along c": 2.79}, "birefringence_at_long_wavelengths": 0.201, "birefringence_at_589_nm": 0.282, "abbe_number": null, "onset_of_direct_absorption_at_1_per_μm_eV": 2.45, "onset_above_band_gap_eV": 0.1, "onset_of_direct_absorption_at_10_per_μm_eV": 3.23, "direct_absorption_at_589_nm_per_μm": 0, "efficiency_of_an_ideal_solar_cell_0.5_μm_thick_by_direct_absorption_percent": 13.5}, "structure": {"cell": {"a": 4.27, "b": 15.812, "c": 11.096}, "sites": [["Cs", "4c", 0, 0.2564, 0.25], ["Gd", "4a", 0, 0, 0], ["Hg", "4c", 0, 0.5479, 0.25], ["Se", "4c", 0, 0.9395, 0.25], ["Se", "8f", 0, 0.3768, 0.5421]], "relaxed_in": "r²SCAN+rVV10", "starting_structure": "a measured one from the Crystallography Open Database"}, "ground_state": {"method": "r²SCAN+rVV10", "program": "dft", "energy_above_hull_meV_per_atom": 0, "magnetic_order": "antiferromagnetic"}, "notes_on_the_results": {"notes": ["Every transition is moved up by 0.50 eV, which makes the least direct gap 2.35 eV, as in HSE06. That is also its band gap.", "The transition across r²SCAN+rVV10's least direct gap is allowed: its Kane energy 2|p|²/m is 1.81 eV, as a mean over polarisations (5.4 along a, 0.00 along b and 0.00 along c). Another strong transition lies only 0.14 eV higher, and isn't counted.", "Some polarisation reaches 1 per μm at 2.37 eV, and at 2.54 eV all of them do, a spread of 0.18 eV. By axis, it is first reached at 2.37 eV along a, 2.54 eV along b and 2.49 eV along c.", "Up to 9 eV, the mean ε₂, smoothed, has peaks of 8.5 at 4.2 eV and 7.5 at 5.8 eV.", "The mean index rises by 0.2682 from 656 to 486 nm, for an Abbe number of 6.2, which doesn't count, since the crystal absorbs at or near those wavelengths.", "Sunlight (AM1.5G) offers 8.2 mA/cm² above the band gap of 2.35 eV, of which a film 500 nm thick on a mirror, with no reflection at its front, absorbs 7.1. With only the radiative loss of a perfect absorber with that gap, a film's efficiency would be 13.5%.", "In a magnet one shift for all transitions is crude, and those within an ion's own shell, which colour many such crystals, are missing. If p, d or f levels of Hg form a band edge, spin–orbit coupling mixes them, which can shrink the spread between polarisations. r²SCAN+rVV10 misplaces the f levels of Gd, so the transitions from or to them are unreliable."]}, "run_times": {"this_property": ["HSE06 single point with band energies (24 atoms, 12 k-points, bands at 6 k-points, spin-polarised): 2.0 min on 32 vCPUs (Intel Xeon).", "r²SCAN+rVV10 single point with independent-particle optics, 2 runs (24 atoms, 72 k-points, spin-polarised): 76 s (1 k-point for the optics, 94 empty bands) and 76 min (178 empty bands) on 16 vCPUs (AMD EPYC).", "Together these used 22 vCPU-hours."]}}